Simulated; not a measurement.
{"title": "Ca dissolved in Nb", "series": ["Ca in elemental metals, on the host's site", "Guests in Nb, on the host's site"], "method": "Plane-wave PAW DFT in our DFT code, in a neutral periodic cell of the ideal crystal, of fixed size, at 0 K, with no zero-point energy or spin–orbit coupling. The learned potential PET-OMat-S 1.0 proposed starting structures, and gives none of the values. r²SCAN relaxed them with quicker settings: a 2×2×2 k-mesh, a smearing of 0.2 eV, coarser grids, larger cores for a host's late metals, and plane waves that fade out around 390 eV. r²SCAN's energies are single points at those structures, on a 5×5×5 mesh (interpolated from a coarser one) with that cutoff at 390 eV and a search for lower electronic and magnetic states, and are extrapolated from a smearing of 0.1 eV to none. PBEsol, RPBE and optB86b-vdW gave single points on the coarse mesh, with spin only where r²SCAN has moments and with those structures stretched to each one's own lattice, and take r²SCAN's correction for the mesh.", "definitions": "A solution energy is that of putting one guest atom in the crystal, and is positive where that costs energy. The guest comes from face-centred cubic Ca. A removed host atom joins the host. A relaxation volume is by how much the defect would swell a free crystal, from the cell's pressure. The strain energy is roughly what that swelling would take off the solution energy, and hasn't been taken off. A route's highest saddle includes the making of any vacancy, and so is its activation energy in equilibrium, along its easiest direction. Routes and sites that aren't listed aren't compared, and may be lower.", "known_errors": "These solution energies haven't been checked against measurements. In metals, solutes' activation energies by vacancies were on average 6% off the measured ones, and their differences 74%. That misses our mark for the differences. In tests, a final mesh 1.6 times as dense moved 9 solution energies by 0.03 eV on average (0.9% of their size, and 0.06 eV at most). Cells of twice the size moved 15 solution energies by 0.05 eV on average (1.4% of their size, and 0.19 eV at most). VASP in our DFT code's place moved 9 solution energies by 0.01 eV on average (0.3% of their size, and 0.03 eV at most).", "host": {"name": "Nb", "structure": "body-centred cubic", "space_group": "Im-3m (229)", "r²SCAN lattice constants, Å": [3.304, 3.304, 3.304], "r²SCAN bulk modulus, GPa": 175, "supercell": "108 sites, at least 14.02 Å from their images"}, "sites": {"on the Nb site": {"solution energy, eV": {"r²SCAN": 2.67, "PBEsol": 2.61, "RPBE": 2.62, "optB86b-vdW": 2.48}, "agreement": "r²SCAN, PBEsol, RPBE and optB86b-vdW put it from 2.48 to 2.67 eV, a spread of 7% of r²SCAN's value.", "in r²SCAN": {"guest's nearest atoms' distances, Å": {"Nb": [3.02, 3.02, 3.02, 3.02, 3.02, 3.02, 3.02, 3.02, 3.35, 3.35, 3.35, 3.35, 3.35, 3.35]}, "guest's Bader charge, e": 1.1, "guest's Bader volume, Å³": 12.2, "guest's moment, μB": 0.0, "relaxation volume, Å³": 10.0, "those distances in the perfect crystal, Å": {"Nb": [2.86, 2.86, 2.86, 2.86, 2.86, 2.86, 2.86, 2.86, 3.3, 3.3, 3.3, 3.3, 3.3, 3.3]}, "guest's distance from the site, Å": 0.0, "largest move of a host atom, Å": 0.16, "strain energy of the fixed cell, eV": 0.03, "atoms around the guest (x y z from it, Å)": "Nb -1.74 -1.74 -1.74; Nb -1.74 -1.74 1.74; Nb -1.74 1.75 1.74; Nb 1.74 1.74 1.74; Nb 1.74 -1.74 -1.74; Nb 1.75 1.74 -1.74; Nb -1.74 1.75 -1.74; Nb 1.74 -1.74 1.74; Nb 0.00 -3.35 0.00; Nb -3.35 0.00 0.00; Nb 3.35 0.00 0.00; Nb 0.00 0.00 -3.35; Nb 0.00 0.00 3.35; Nb 0.00 3.35 0.00"}}}, "compared": {"each route's highest saddle over the guest on its lowest site, eV": {"by vacancies": {"r²SCAN": 2.72, "PBEsol": 2.81, "RPBE": 2.55, "optB86b-vdW": 2.76}}}, "run_times": ["r²SCAN relaxation of the perfect supercell, in our DFT code (108 atoms): 98 s on 16 vCPUs (AMD EPYC).", "r²SCAN single points at the full cutoff, on the fine mesh with a search for lower electronic states, and on the coarse mesh, in our DFT code (108 atoms): 810 s on 16 vCPUs (AMD EPYC).", "single points in PBEsol, RPBE, optB86b-vdW, in our DFT code (108 atoms): 197 s on 8 vCPUs (AMD EPYC).", "relaxations of a reference crystal or molecule in each functional, in our DFT code, 4 runs (1 to 4 atoms): 5 to 15 s each on 8 vCPUs (AMD EPYC, Intel Xeon 6975P-C).", "a search for single sites' forms with the learned potential PET-OMat-S 1.0, which only proposes structures (108 atoms): 49 s on 4 vCPUs (AMD EPYC).", "r²SCAN relaxations of one site, in our DFT code (108 atoms): 170 s on 8 vCPUs (AMD EPYC 9755).", "r²SCAN single points at the full cutoff, on the fine mesh with a search for lower electronic states, and on the coarse mesh, in our DFT code (108 atoms): 42 s on one H100.", "single points in PBEsol, RPBE, optB86b-vdW, in our DFT code (108 atoms): 17 s on one H100."]}